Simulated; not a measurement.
{"formula": "La3ZrPd12", "space_group": "P4/mmm", "property": "optical response and colour of a metal", "method": {"name": "r²SCAN", "program": "dft", "known_error": "In our tests on 21 metals, its reflectance near 633 nm missed the measured one by 4 percentage points in the median, but by 19 to 28 in copper, TiN and AuAl₂, and in an earlier test by 38 in VN."}, "notes": ["The spectrum is that of independent particles, without local fields or spin–orbit coupling. The free electrons' damping isn't calculated, but taken as 0.1 eV. The transitions between bands are smeared by 0.1 eV, and their lifetimes, which would smooth peaks and dips, are left out.", "A reflectance is a flat surface's at normal incidence, and the colour is that of its mirror reflection in daylight. They and ε are means over polarisations. The film is free-standing and has that mean ε, and the sunlight is AM1.5G. The sphere is far smaller than the wavelength, and a value for a range is a mean over photon energy.", "r²SCAN misplaces the f levels of La, so the transitions from or to them are unreliable.", "The lowest plasmon is taken as the first energy at which ε₁ rises through zero with an ε₂ under 2, or under 5 if that zero is sharp. The strongest peak of energy loss can lie far higher."], "values": {"unscreened_plasma_energy_of_free_electrons_eV": 3.79, "polarisation_of_plasmon_and_onset": "none, as they are those of the mean ε", "lowest_plasmon_eV": 0.98, "interband_onset_eV": null, "width_of_clear_window_above_plasmon_eV": 0.0, "reflectance_percent": {"450 nm": 52, "550 nm": 56, "633 nm": 52, "650 nm": 51}, "permittivity_at_633_nm": {"ε1": 26, "ε2": 22}, "interband_ε2": {"0.5 eV": 22, "0.75 eV": 5.9, "1 eV": 2.5, "1.25 eV": 2.7, "1.5 eV": 3.8, "2 eV": 24, "3 eV": 19, "5 eV": 12}, "colour_CIELAB": {"L*": 79, "a*": -3, "b*": 3, "C*": 4}, "sunlight_absorbed_by_an_opaque_piece_percent": 51, "daylight_through_a_10_nm_film_percent": 14, "width_of_hyperbolic_range_eV": 0.0, "absorption_of_a_small_sphere_in_water_um2_per_um3": {"400 to 700 nm": 8.9, "700 to 1350 nm": 4.0}, "mean_interband_ε2_from_800_to_2500_nm": 5.3}, "structure": {"cell": {"a": 4.148, "c": 16.617}, "sites": [["La", "1a", 0, 0, 0], ["La", "2g", 0, 0, 0.2544], ["Zr", "1b", 0, 0, 0.5], ["Pd", "1c", 0.5, 0.5, 0], ["Pd", "1d", 0.5, 0.5, 0.5], ["Pd", "2h", 0.5, 0.5, 0.2577], ["Pd", "4i", 0, 0.5, 0.1284], ["Pd", "4i", 0, 0.5, 0.3866]], "relaxed_in": "r²SCAN", "starting_structure": "a calculated one from the Alexandria database"}, "ground_state": {"method": "r²SCAN", "program": "dft", "energy_above_hull_meV_per_atom": 5, "magnetic_order": "none"}, "notes_on_the_results": {"notes": ["With the transitions between bands, the lowest plasmon lies at 0.98 eV, where the mean ε₁ rises through zero and ε₂, with the free electrons' part, is 4.1. With such a loss a zero counts only if its width is under a fifth of its energy, and this one's width is 0.15 eV, which depends on the assumed damping. By axis, the lowest plasmons are: 0.97 eV across c and 1.00 eV along c.", "Up to 8 eV, the mean ε₂ of the transitions between bands has a local peak of 30 at 2.2 eV. It is already over 1 at 0.3 eV, the lowest energy that is looked at, so no onset is given. It is over 1 at the plasmon, so no clear window, in which it would stay under 1, opens there.", "Between 0.5 and 5 eV, a small sphere of it in water absorbs with its most prominent peak at 0.93 eV, where its cross-section for each volume is 21 μm² per μm³ and ε is −4.0 + 3.8i for the polarisation that absorbs most. By 5 eV that cross-section has risen further, to 45. The sphere's plasmon needs ε₁ near −3.5 and a small ε₂.", "From 3.98 eV to 4.14 eV, ε₁ is negative for one polarisation and positive for another, and that is the widest of several such stretches. But to count as hyperbolic it has to be larger in size than ε₂ in both, and no such range is 0.05 eV wide. Within that stretch it comes nearest at 4.02 eV, where ε is 0.59 + 14i across c and −0.80 + 18i along c."]}, "run_times": {"this_property": ["r²SCAN single point with independent-particle optics (16 atoms, 256 k-points, 128-point k-mesh for the optics, 317 bands, k·p interpolation between the k-points): 5.8 min on 4 vCPUs (AMD EPYC)."]}}